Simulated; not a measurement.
{"material": "amorphous SiO₂/largely crystalline HfO₂ with an oxide layer of 50% C and 50% Gd", "family": "dipole layers between amorphous silica and largely crystalline hafnia", "design": {"dopant": "Gd", "codopant": "C", "share": 50}, "added_cations_1e14_per_cm2": {"C": 3.63, "Gd": 3.63}, "method": "Learned potentials made this structure. NEP89 quenched the two films, and PET-MAD relaxed them, and then, with every mass set to 25 u, melted the middle of the stack at 5000 K, held it at 3200 K for 4.5 ps, cooled it to 1400 K in 9 ps and then to 100 K, and relaxed it. r²SCAN in VASP at 420 eV (PAW, Γ point, dipole correction) then relaxed it for up to 12 steps, towards 0.12 eV/Å. Atoms tagged 0 stayed where the potentials put them, and those tagged 2 moved as one body. A threshold shift is the vacuum step of a blank, which is the same stack with a layer of HfO₂, less this stack's. The learned potential is poor for open 4f shells, so it melted Y in place of Gd, and only the DFT relaxation tells the two apart. There Gd is trivalent, with its 4f electrons held in the core, so their levels are left out of the gap. In trials with C alone, no chain of bonds joined the silica to the hafnia in 12 of 16 cells. The shift of such a cell is that of two separate faces with the oxide between them, and not of a bonded gate stack. About half of the carbon was free CO₂. Our DFT code has no PAW file of Eu, Gd or Yb with 4f in the core, so VASP calculated these cells. The undoped ones are our DFT code's.", "check_against_measurements": "This method missed its check: for six elements, differences between mean shifts were 0.32 V off, where 0.25 was allowed and predicting no change gives 0.44. That supports a large change's direction, and not its size. The other quantities are unchecked. No measured shift was compared for C. Measured with Gd alone, in other stacks: about −0.35 V from a cap of unknown dose, though +0.11 V without the gate's silicon overlayer (Caraveo-Frescas et al., Applied Physics Letters, 2012).", "limits": "There is no silicon channel, gate metal or fixed charge, and the layer was put at the interface by hand. The potentials have no explicit long-range electrostatics. PET-MAD's energies favour large dipoles more than r²SCAN's do, so it probably exaggerates differences between layers. The slab's free faces can set its gap. The melt's height is fixed by an assumed volume for each oxide, which the added thickness mostly repeats.", "note": "This is one small glass. Its step scatters from glass to glass by 0.6 to 1.2 V, depending on the layer, so only the mean of many is a prediction. A state's shares are of its weight inside VASP's PAW spheres, and another division would give other shares.", "zero_of_the_shifts": "The blank only adds HfO₂ to HfO₂, which should shift nothing, yet its vacuum step lies 0.26 ± 0.05 V from that of the stack with no layer, for an unknown cause. So the zero of these shifts is unsure by about that much, and those from the blank were mostly more negative than the measured ones.", "threshold_shift_of_all_cells_V": {"mean": -0.53, "standard_error": 0.09, "cells": 125, "mean_from_the_stack_with_no_layer": -0.276}, "r2SCAN": {"vacuum_step_hafnia_less_silica_eV": 0.078, "slab_gap_eV": 3.961, "highest_filled_state_shares": {"O": 0.95, "Si": 0.0, "Hf": 0.05, "Gd": 0.0, "C": 0.0}, "lowest_empty_state_shares": {"O": 0.56, "Si": 0.32, "Hf": 0.01, "Gd": 0.09, "C": 0.02}, "threshold_shift_V": -1.501, "largest_force_left_eV_per_angstrom": 0.775, "dopants": {"C": {"effective_coordination_number": 2.48, "oxygen_bond_angstrom": 1.231, "share_of_its_oxygens_on_Si": 0.0, "share_of_its_oxygens_on_Hf": 0.2}, "Gd": {"effective_coordination_number": 5.44, "oxygen_bond_angstrom": 2.281, "share_of_its_oxygens_on_Si": 0.09, "share_of_its_oxygens_on_Hf": 0.68}}, "Si_O_Si_bridges": 47, "oxygens_on_one_Si": 2, "O_O_bonds": 0}, "structure_from_the_learned_potentials": {"cell_angstrom": [10.5, 10.5, 30.0], "elements": "O O Si O O O O O O Si Si O Si Si Si O O O Si O O O Si O O O Si Si O O Si O O O Si O Si O O Si O O O O O Si O Si O Si Si O O Si Si Si O O O O O Si O O O O Si Si O O O O Hf Hf O Hf O O Hf O Hf O O Hf Hf O Hf O Hf O O O O O O Hf O O O O O Hf O Hf O O Hf Hf O O Hf O O O O O O O O O Hf O O O O Hf O O Hf Hf Hf O O Hf O Hf Hf O O O O O Hf O O Gd C O C Gd Gd O O O Gd O O O C C O O O O O O", "tags": "1000010001111101010001000001111010010001110111011001110010010001001010101112121211112221212222111111221111212121222121221211221211112222222211221111111111111111111111", "positions_angstrom": [[5.313, 4.54, 10.261], [2.27, 1.735, 8.494], [4.449, 5.534, 6.296], [8.019, 7.15, 5.304], [8.524, 3.012, 6.528], [10.064, 5.172, 10.552], [5.318, 6.712, 5.556], [0.569, 9.319, 8.744], [6.514, 10.289, 7.794], [2.97, 0.798, 9.645], [2.104, 7.682, 11.939], [5.744, 8.498, 9.742], [1.248, 2.096, 11.871], [2.153, 10.426, 13.567], [6.81, 8.898, 8.612], [8.306, 2.375, 13.37], [5.598, 1.404, 5.931], [8.324, 9.052, 9.251], [6.651, 0.181, 6.196], [6.735, 7.722, 7.502], [9.37, 0.597, 7.947], [3.596, 0.532, 13.028], [8.494, 4.187, 7.641], [1.124, 5.967, 8.419], [9.398, 8.479, 6.995], [2.342, 7.92, 7.273], [1.857, 1.486, 6.906], [9.495, 3.636, 10.3], [4.38, 0.968, 10.438], [1.875, 10.243, 15.123], [7.26, 2.844, 12.282], [7.057, 4.287, 8.341], [4.113, 4.916, 12.504], [2.818, 5.676, 6.202], [5.484, 4.293, 8.686], [1.99, 3.4, 12.533], [4.62, 2.615, 6.429], [8.17, 0.663, 5.759], [8.886, 5.684, 7.225], [5.169, 8.185, 11.214], [1.751, 9.025, 12.779], [5.86, 6.782, 11.739], [1.88, 10.378, 6.674], [3.573, 7.879, 11.271], [10.476, 2.613, 11.066], [0.934, 5.901, 10.015], [4.791, 5.529, 7.892], [2.555, 4.88, 12.142], [5.486, 9.564, 12.036], [1.972, 9.331, 7.908], [1.638, 6.504, 6.953], [8.028, 3.19, 10.841], [0.964, 1.114, 13.186], [5.516, 5.17, 11.744], [9.27, 1.555, 6.624], [6.573, 7.714, 5.882], [1.041, 7.377, 10.729], [0.367, 1.914, 6.347], [4.869, 4.063, 5.697], [6.03, 1.722, 12.222], [4.868, 2.918, 8.03], [9.285, 6.987, 6.342], [3.149, 9.836, 8.9], [6.604, 4.328, 12.58], [9.59, 3.572, 8.669], [6.321, 9.27, 5.409], [4.882, 0.6, 11.962], [9.541, 9.507, 8.251], [1.95, 1.029, 10.889], [3.066, 2.214, 6.109], [2.212, 5.036, 10.56], [0.346, 6.641, 5.951], [4.99, 4.488, 20.546], [8.408, 4.348, 20.53], [1.661, 2.902, 18.966], [3.198, 0.765, 23.159], [6.806, 0.513, 21.047], [8.447, 9.857, 22.68], [5.03, 9.669, 20.616], [6.696, 7.452, 24.693], [8.804, 9.495, 17.044], [3.792, 9.918, 16.914], [3.255, 3.239, 20.912], [6.644, 1.834, 19.434], [10.197, 6.013, 23.17], [3.193, 4.639, 24.644], [8.451, 3.348, 24.267], [1.971, 0.25, 18.808], [4.949, 8.6, 24.264], [6.642, 8.534, 20.377], [1.449, 7.129, 22.878], [4.946, 1.884, 22.873], [4.948, 7.131, 22.875], [3.195, 9.889, 24.627], [10.238, 0.442, 20.726], [3.065, 6.861, 19.261], [7.9, 7.634, 16.561], [4.971, 3.023, 18.992], [3.378, 8.501, 20.383], [1.406, 5.732, 19.127], [10.196, 7.451, 24.693], [3.198, 6.012, 23.17], [3.134, 0.501, 21.069], [1.432, 4.243, 20.566], [8.124, 0.311, 18.734], [6.653, 3.205, 20.911], [6.696, 6.015, 23.167], [1.593, 9.568, 17.078], [10.201, 2.198, 24.687], [8.208, 2.996, 18.919], [8.448, 8.603, 24.265], [10.213, 5.729, 21.098], [8.452, 4.607, 22.687], [1.452, 1.883, 22.868], [1.443, 9.855, 22.68], [3.279, 7.839, 17.329], [6.7, 9.895, 24.636], [5.499, 6.011, 15.217], [4.953, 9.856, 22.681], [10.202, 4.641, 24.644], [1.434, 9.668, 20.504], [3.197, 2.195, 24.693], [10.113, 2.898, 16.583], [9.022, 9.934, 12.36], [4.943, 4.605, 22.688], [4.947, 3.348, 24.268], [4.818, 5.906, 18.982], [6.698, 4.642, 24.638], [3.304, 1.826, 19.464], [8.49, 9.648, 20.485], [10.216, 6.969, 19.519], [10.453, 0.245, 17.218], [8.446, 7.132, 22.876], [10.199, 0.764, 23.16], [6.697, 2.201, 24.689], [1.448, 8.599, 24.265], [6.697, 0.766, 23.162], [3.2, 7.449, 24.696], [10.197, 9.893, 24.635], [8.449, 1.883, 22.874], [1.264, 8.302, 18.892], [3.202, 5.774, 21.027], [1.45, 3.348, 24.266], [1.448, 4.604, 22.685], [10.223, 5.116, 16.952], [6.822, 7.02, 18.763], [4.886, 6.909, 14.821], [10.169, 3.268, 20.628], [9.084, 8.901, 12.856], [9.62, 1.56, 14.769], [9.442, 6.684, 15.566], [6.677, 5.725, 20.965], [10.227, 8.432, 20.936], [4.981, 0.517, 19.18], [10.159, 1.896, 18.804], [9.815, 4.337, 14.922], [8.785, 8.36, 18.897], [9.153, 7.841, 13.344], [4.212, 8.804, 17.323], [10.063, 4.126, 16.168], [0.018, 8.315, 16.422], [5.364, 8.557, 17.765], [8.412, 10.493, 15.419], [1.993, 6.28, 12.838], [4.281, 7.812, 14.414], [8.597, 5.763, 19.08]]}, "structure_after_r2SCAN": {"cell_angstrom": [10.5, 10.5, 30.0], "elements": "O O Si O O O O O O Si Si O Si Si Si O O O Si O O O Si O O O Si Si O O Si O O O Si O Si O O Si O O O O O Si O Si O Si Si O O Si Si Si O O O O O Si O O O O Si Si O O O O Hf Hf O Hf O O Hf O Hf O O Hf Hf O Hf O Hf O O O O O O Hf O O O O O Hf O Hf O O Hf Hf O O Hf O O O O O O O O O Hf O O O O Hf O O Hf Hf Hf O O Hf O Hf Hf O O O O O Hf O O Gd C O C Gd Gd O O O Gd O O O C C O O O O O O", "tags": "1000010001111101010001000001111010010001110111011001110010010001001010101112121211112221212222111111221111212121222121221211221211112222222211221111111111111111111111", "positions_angstrom": [[5.326, 4.515, 10.262], [2.27, 1.735, 8.494], [4.449, 5.534, 6.296], [8.019, 7.15, 5.304], [8.524, 3.012, 6.528], [10.133, 5.173, 10.557], [5.318, 6.712, 5.556], [0.569, 9.319, 8.744], [6.514, 10.289, 7.794], [3.056, 0.815, 9.618], [2.18, 7.717, 11.898], [5.742, 8.466, 9.705], [1.349, 2.14, 11.863], [2.359, 10.459, 13.458], [6.81, 8.898, 8.612], [8.441, 2.441, 13.361], [5.598, 1.404, 5.931], [8.324, 9.048, 9.241], [6.651, 0.181, 6.196], [6.735, 7.722, 7.502], [9.37, 0.597, 7.947], [3.764, 0.583, 12.891], [8.494, 4.187, 7.641], [1.124, 5.967, 8.419], [9.398, 8.479, 6.995], [2.342, 7.92, 7.273], [1.857, 1.486, 6.906], [9.565, 3.641, 10.302], [4.512, 0.948, 10.334], [2.328, 10.224, 15.0], [7.372, 2.853, 12.286], [7.057, 4.287, 8.341], [4.173, 4.963, 12.515], [2.818, 5.676, 6.202], [5.484, 4.293, 8.686], [2.034, 3.458, 12.556], [4.62, 2.615, 6.429], [8.17, 0.663, 5.759], [8.886, 5.684, 7.225], [5.25, 8.156, 11.204], [1.85, 9.098, 12.663], [5.962, 6.756, 11.689], [1.88, 10.378, 6.674], [3.658, 7.852, 11.254], [10.574, 2.616, 11.034], [0.993, 5.91, 10.021], [4.791, 5.529, 7.892], [2.615, 4.928, 12.163], [5.61, 9.551, 11.97], [1.972, 9.331, 7.908], [1.638, 6.504, 6.953], [8.108, 3.214, 10.838], [1.131, 1.132, 13.166], [5.577, 5.157, 11.739], [9.27, 1.555, 6.624], [6.573, 7.714, 5.882], [1.111, 7.396, 10.698], [0.367, 1.914, 6.347], [4.869, 4.063, 5.697], [6.186, 1.704, 12.142], [4.868, 2.918, 8.03], [9.285, 6.987, 6.342], [3.149, 9.836, 8.9], [6.65, 4.306, 12.572], [9.59, 3.572, 8.669], [6.321, 9.27, 5.409], [5.046, 0.598, 11.861], [9.541, 9.507, 8.251], [2.096, 1.109, 10.884], [3.066, 2.214, 6.109], [2.282, 5.063, 10.569], [0.346, 6.641, 5.951], [5.673, 4.651, 20.33], [9.108, 4.522, 20.296], [2.382, 3.149, 18.755], [3.89, 0.953, 22.915], [7.478, 0.704, 20.827], [9.14, 10.044, 22.436], [5.694, 9.851, 20.375], [7.389, 7.639, 24.45], [9.342, 9.634, 16.945], [4.285, 10.106, 16.815], [3.947, 3.422, 20.702], [7.321, 2.023, 19.239], [10.89, 6.2, 22.926], [3.886, 4.826, 24.4], [9.143, 3.536, 24.023], [2.477, 0.504, 18.624], [5.641, 8.787, 24.02], [7.317, 8.729, 20.226], [2.141, 7.316, 22.634], [5.639, 2.071, 22.629], [5.64, 7.318, 22.632], [3.888, 10.076, 24.383], [10.89, 0.622, 20.553], [3.758, 7.047, 19.059], [8.406, 7.779, 16.469], [5.653, 3.212, 18.795], [4.034, 8.696, 20.164], [2.093, 5.953, 18.924], [10.888, 7.638, 24.449], [3.89, 6.199, 22.926], [3.809, 0.686, 20.827], [2.133, 4.457, 20.345], [8.739, 0.452, 18.55], [7.348, 3.394, 20.692], [7.389, 6.203, 22.923], [2.106, 9.721, 16.962], [10.894, 2.386, 24.443], [8.9, 3.152, 18.708], [9.14, 8.79, 24.021], [10.895, 5.918, 20.865], [9.145, 4.795, 22.443], [2.144, 2.07, 22.624], [2.136, 10.042, 22.436], [3.848, 7.968, 17.075], [7.392, 10.082, 24.392], [5.821, 6.097, 15.347], [5.645, 10.043, 22.437], [10.895, 4.828, 24.4], [2.085, 9.854, 20.319], [3.89, 2.383, 24.45], [10.838, 3.06, 16.433], [9.102, 10.067, 12.196], [5.636, 4.792, 22.444], [5.639, 3.535, 24.024], [5.46, 6.046, 18.779], [7.39, 4.829, 24.394], [3.98, 2.028, 19.26], [9.145, 9.819, 20.314], [10.893, 7.155, 19.306], [10.964, 0.41, 16.94], [9.139, 7.319, 22.632], [10.892, 0.951, 22.916], [7.39, 2.389, 24.446], [2.14, 8.786, 24.021], [7.39, 0.953, 22.918], [3.892, 7.636, 24.452], [10.889, 10.08, 24.391], [9.141, 2.07, 22.63], [1.917, 8.509, 18.7], [3.879, 5.955, 20.8], [2.143, 3.535, 24.022], [2.14, 4.791, 22.441], [11.059, 5.297, 16.644], [7.454, 7.177, 18.633], [5.202, 6.933, 14.814], [10.874, 3.474, 20.412], [9.214, 9.057, 12.75], [9.87, 1.728, 14.786], [9.94, 6.842, 15.408], [7.376, 5.897, 20.706], [10.912, 8.614, 20.734], [5.652, 0.731, 18.978], [10.911, 2.048, 18.636], [9.99, 4.42, 14.873], [9.439, 8.528, 18.746], [9.345, 8.004, 13.26], [4.721, 8.98, 17.198], [10.646, 4.272, 16.008], [0.538, 8.431, 16.342], [5.837, 8.761, 17.777], [8.762, 10.542, 15.318], [2.034, 6.336, 12.828], [4.597, 7.766, 14.251], [9.318, 5.915, 18.822]]}, "run_times": ["melt and quench of 2 cells with the learned potential PET-MAD, 64 runs (166 atoms): 3,452 to 7,091 s each on 4 vCPUs (AMD EPYC).", "r²SCAN relaxation in VASP, 126 runs (166 atoms): 1,033 to 8,499 s each on 16 vCPUs (AMD EPYC, Intel Xeon).", "HSE06 single point in VASP, 4 runs (166 atoms): 1,476 to 3,916 s each on 16 vCPUs (AMD EPYC)."]}